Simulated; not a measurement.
{"formula": "Hf6SnBi", "space_group": "Pm-3", "property": "Mössbauer parameters", "of": {"nucleus": "119Sn"}, "method": {"name": "r²SCAN", "program": "dft", "known_error": "In our tests its isomer shifts missed 27 measured ones by 0.12 mm/s on average, and its splittings were typically a quarter off, and too large for tin(II)."}, "notes": ["The parameters are for atoms at rest. Velocities are for the γ ray of 23.87 keV.", "The isomer shift is against CaSnO₃ or SnO₂, from the density at the nucleus by a straight line that is fitted to the measured shifts of 27 sites. How well it ranks similar crystals hasn't been tested.", "The values leave out spin–orbit coupling."], "values": {"sites": {"Sn": {"isomer_shift_mm_per_s": 1.42, "quadrupole_splitting_mm_per_s": 0}}}, "structure": {"cell": {"a": 5.598}, "sites": [["Hf", "6f", 0.2476, 0, 0.5], ["Sn", "1a", 0, 0, 0], ["Bi", "1b", 0.5, 0.5, 0.5]], "relaxed_in": "r²SCAN", "starting_structure": "a calculated one from the Alexandria database"}, "ground_state": {"method": "r²SCAN", "program": "dft", "energy_above_hull_meV_per_atom": 75, "magnetic_order": "none"}, "notes_on_the_results": {"notes": ["By Löwdin's projections, Sn's valence shell holds 1.25 s and 3.15 p electrons. These counts move charge from anions to cations, so they compare only between sites with like neighbours, and to about 0.03 electron. In a few test crystals an s electron was worth about +3.6 mm/s of shift, and a p electron −0.4.", "The remaining notes are on the crystal's structure and ground state.", "The crystal's relaxation began in space group R-3 with 8 atoms in the primitive cell, and ended within 0.03 Å of the higher symmetry of space group Pm-3."]}, "run_times": {"this_property": ["r²SCAN single point with electric field gradients, 2 runs (8 atoms): 43 s (1,024 k-points) and 56 s (2,662 k-points) on 16 vCPUs (Intel Xeon).", "r²SCAN single point (8 atoms, 500 k-points): 1.7 min on 4 vCPUs (Intel Xeon).", "Together these used 33 vCPU-minutes."]}}